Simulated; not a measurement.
{"formula": "C24H26Cl2CoN4O16", "space_group": "P-1", "property": "effective masses", "method": {"name": "r²SCAN+rVV10 without spin–orbit coupling or phonons, as the bare bands' conductivity masses, averaged over each edge's carriers at 300 K", "program": "The DFT code and BoltzTraP2 26.3.1"}, "notes": ["A carrier's mass is the harmonic mean over directions.", "The distance to the next band is the least at one k-point, among the states within 0.1 eV of the edge.", "A density-of-states mass is that of one band with both spins which would hold as many carriers.", "The moments are held in their order, which a real crystal may have lost at 300 K. Another order, even of nearly the same energy, can halve or double a heavy mass.", "Values are capped at 50 mₑ. A heavier mass is only rough, and the interpolation's noise can make it far too light.", "Coordinates of k are in the reciprocal axes of the conventional cell.", "The remaining notes are on the crystal's structure and ground state.", "Without a U, the gap in r²SCAN+rVV10 of a compound with moments on an open d shell can be several times too narrow.", "r²SCAN+rVV10 can choose the wrong magnetic order, or give one to a crystal that really has none."], "caution": "Some of these results are doubtful; see the notes after them.", "structure": {"cell": {"a": 8.527, "b": 8.547, "c": 10.936, "alpha": 84.38, "beta": 84.36, "gamma": 61.09}, "sites": [["N", "2i", 0.064, 0.3232, 0.9827], ["N", "2i", 0.0914, 0.9729, 0.2645], ["H", "2i", 0.0836, 0.5629, 0.6535], ["H", "2i", 0.1439, 0.6659, 0.897], ["H", "2i", 0.1744, 0.295, 0.4768], ["H", "2i", 0.1848, 0.0194, 0.7392], ["H", "2i", 0.2139, 0.0985, 0.1596], ["H", "2i", 0.2722, 0.2593, 0.7678], ["H", "2i", 0.3444, 0.6219, 0.6062], ["H", "2i", 0.3151, 0.6905, 0.0704], ["H", "2i", 0.3696, 0.3915, 0.8056], ["H", "2i", 0.3647, 0.7981, 0.9635], ["H", "2i", 0.4077, 0.1907, 0.8935], ["H", "2i", 0.4827, 0.7782, 0.478], ["H", "2i", 0.4659, 0.9905, 0.2995], ["Co", "1a", 0, 0, 0], ["C", "2i", 0.0876, 0.6473, 0.5739], ["C", "2i", 0.0852, 0.8664, 0.3667], ["C", "2i", 0.0828, 0.5885, 0.9417], ["C", "2i", 0.0642, 0.1638, 0.603], ["C", "2i", 0.0594, 0.2736, 0.5002], ["C", "2i", 0.1505, 0.4103, 0.9238], ["C", "2i", 0.2316, 0.6783, 0.5481], ["C", "2i", 0.2327, 0.7899, 0.4444], ["C", "2i", 0.2231, 0.0151, 0.2422], ["C", "2i", 0.3095, 0.3086, 0.8424], ["C", "2i", 0.3725, 0.8337, 0.4178], ["C", "2i", 0.3644, 0.9491, 0.3196], ["O", "2i", 0.0411, 0.9625, 0.8137], ["O", "2i", 0.1276, 0.154, 0.9645], ["O", "2i", 0.1717, 0.4728, 0.2165], ["O", "2i", 0.2116, 0.0856, 0.668], ["O", "2i", 0.265, 0.7986, 0.0158], ["O", "2i", 0.4263, 0.3045, 0.3342], ["O", "2i", 0.4328, 0.2335, 0.1291], ["O", "2i", 0.4354, 0.5001, 0.1687], ["Cl", "2i", 0.3649, 0.3781, 0.2137]], "relaxed_in": "r²SCAN+rVV10", "starting_structure": "a measured one from the Crystallography Open Database"}, "values": {"electron_mass_mₑ": 5.3, "electron_masses_by_direction_mₑ": {"along b": 2.0, "at 3° from the normal to the ab plane": 16, "normal to the bc plane": "over 50"}, "electron_density_of_states_mass_mₑ": 4.1, "effective_density_of_conduction_states_at_300_K_per_cm3": 2.1e+20, "conduction_bottom_at": "zone-boundary point k = (0, 0.5, 0.5)", "distance_to_the_next_conduction_band_of_its_spin_eV": 0.3, "distance_to_the_conduction_bottom_of_the_other_spin_eV": 0.26, "hole_mass_mₑ": 5.1, "hole_masses_by_direction_mₑ": {"along b": 1.7, "at 4° from the normal to the bc plane": "over 50", "normal to the ab plane": "over 50"}, "hole_density_of_states_mass_mₑ": 5.3, "effective_density_of_valence_states_at_300_K_per_cm3": 3e+20, "valence_top_at": "zone-boundary point k = (0.5, 0, 0)", "distance_to_the_next_valence_band_of_its_spin_eV": 0.28, "distance_to_the_valence_top_of_the_other_spin_eV": 0.46}, "ground_state": {"method": "r²SCAN+rVV10", "program": "dft", "energy_above_hull_meV_per_atom": 508, "magnetic_order": "ferromagnetic", "kind_of_order_is_decided_in_this_method": false}, "notes_on_the_results": {"notes": ["Electrons, whose edge lies at the zone-boundary point k = (0, 0.5, 0.5): 2.02 mₑ along b, 16.1 at 3° from the normal to the ab plane and 130 normal to the bc plane, with a harmonic mean of 5.32. Their density-of-states mass, that of one band with both spins which would hold as many carriers as all their valleys do, is 4.08 mₑ. At the edge's own wavevector, the next band of its spin lies 0.53 eV higher. Among the states within 0.1 eV of the edge, that vertical distance falls to about 0.30 eV. The other spin's edge lies about 0.26 eV higher.", "Holes, whose edge lies at the zone-boundary point k = (0.5, 0, 0): 1.72 mₑ along b, 370 at 4° from the normal to the bc plane and 7200 normal to the ab plane, with a harmonic mean of 5.14. Their density-of-states mass, that of one band with both spins which would hold as many carriers as all their valleys do, is 5.29 mₑ. At the edge's own wavevector, the next band of its spin lies 0.39 eV lower. Among the states within 0.1 eV of the edge, that vertical distance falls to about 0.28 eV. The other spin's edge lies about 0.46 eV lower.", "HSE06 puts the valence top at zone-boundary point k = (0, 0.5, 0.5), so the holes' masses may differ from these.", "The gap of these bands, 1.39 eV, is well under HSE06's, 2.81, but HSE06 can overstate the gaps of such compounds, so either may be the nearer.", "The remaining notes are on the crystal's structure and ground state.", "The crystal's relaxation moved far from the starting structure.", "Its volume ends 6% smaller than in the measured structure from which it began. The calculation leaves out thermal and zero-point expansion.", "The magnetic order is undecided, since the lowest states are too close to rank with confidence. The spins lie 8.5 Å or more apart and hardly couple, so they would be paramagnetic at all but the lowest temperatures."], "on_the_method": {"known_error": "We have no test on magnets or on bands as narrow as its electrons' and holes', whose masses depend strongly on the functional, and whose real carriers often hop as small polarons."}}, "run_times": {"this_property": ["r²SCAN+rVV10 single point with band energies, 6 runs (73 atoms, 80 k-points, spin-polarised): from 1.7 min (bands at 42 k-points) to 5.6 min (bands at 320 k-points) on 16 vCPUs (AMD EPYC), summing to 21 min.", "BoltzTraP2, band interpolation and Boltzmann transport (73 atoms, 6 bands, 567 irreducible k-points): 4 s on 4 vCPUs (AMD EPYC).", "Together these used 5.7 vCPU-hours."]}}